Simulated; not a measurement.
{"formula": "HfTiB3", "space_group": "Cmcm", "property": "orbital make-up of the electronic states", "method": {"name": "r²SCAN, with Löwdin's projections of the states", "program": "our DFT code", "known_error": "In our tests on 61 crystals, our DFT code and VASP agreed within 0.05 eV on a centre and 1 point on a share nine times in ten, but another choice of orbitals often changes a share by 10 to 60% of itself, and typically moves a centre by 0.1 eV, or by 0.3 for an early metal's d and 0.7 for a metal's p."}, "notes": ["Our DFT code projects the states on free atoms' orbitals, made orthogonal by Löwdin's method, and our own script averages over energy, so counts and shares are approximate.", "A shell's centre is the mean energy of the middle 80% of its filled states, over all its element's atoms, and its marks are the means around their 10% and 90% points. Its count includes its share of the bonds, so a formally empty shell has one too.", "Energies are from the Fermi level, and states are counted down to −17 eV. A shell may have gaps between its marks, so its centre is a mean and needn't be a level. Weight in a distant band can pull a mark far out, and the centre too.", "Densities of states are of both spins, and are converged to about 5%, except beside narrow peaks and in dips. Those at the Fermi level are averaged over about 0.1 eV, so beside a steep edge they take in its tail.", "The rest of the states lies in shells that aren't named, such as most elements' outer s, or in no orbital, as between the atoms. Most metals' empty p shells aren't projected on, so their neighbours' counts and shares take in part of that weight.", "These states are calculated without spin–orbit coupling, which would split Hf 5d."], "caution": "The crystal's structure or ground state is in some doubt; see the notes after the results.", "structure": {"cell": {"a": 3.337, "b": 19.897, "c": 3.098}, "sites": [["Hf", "4c", 0, 0.2003, 0.25], ["Ti", "4c", 0, 0.9346, 0.25], ["B", "4c", 0, 0.3459, 0.25], ["B", "4c", 0, 0.5217, 0.25], ["B", "4c", 0, 0.6096, 0.25]], "relaxed_in": "r²SCAN", "starting_structure": "a calculated one from the Alexandria database"}, "values": {"filled_shells": {"Hf 5d": {"electrons_per_atom": 3.0, "centre_eV": -2.34, "lower_mark_eV": -7.0, "upper_mark_eV": -0.2}, "Ti 3d": {"electrons_per_atom": 2.8, "centre_eV": -2.68, "lower_mark_eV": -7.4, "upper_mark_eV": -0.6}, "B 2p": {"electrons_per_atom": 2.6, "centre_eV": -4.41, "lower_mark_eV": -9.1, "upper_mark_eV": -1.8}}, "states_at_the_fermi_level_per_eV_per_atom": 0.35, "mean_states_per_eV_per_atom_in_ranges_from_the_fermi_level": {"−1.5 to 0 eV": 0.35, "−0.3 to 0 eV": 0.46, "0 to 0.3 eV": 0.28, "0 to 1.5 eV": 0.21}, "shares_at_the_fermi_level_percent": {"Hf 5d": 52, "Ti 3d": 26, "B 2p": 17, "the rest": 6}, "states_at_the_fermi_level_per_eV_per_atom_of_its_element": {"Hf 5d": 0.91, "Ti 3d": 0.44, "B 2p": 0.096}}, "ground_state": {"method": "r²SCAN", "program": "our DFT code", "energy_above_hull_meV_per_atom": 59, "magnetic_order": "none"}, "notes_on_the_results": {"notes": ["Within 1.5 eV of the Fermi level the density of states, per eV and atom and averaged over about 0.1 eV, is highest (0.53) at −0.30 eV. It stays above half of that from −0.62 to +0.18 eV. Within 1.5 eV of the Fermi level it is lowest (0.12) at +0.65 eV.", "The remaining notes are on the crystal's structure and ground state.", "Another structure of this formula, one built by analogy with a form of HfNbB₃, in space group Cmcm too but with its atoms arranged differently, lies 51 meV per atom below the crystal."]}, "run_times": {"this_property": ["Our DFT code, r²SCAN single point with density of states (10 atoms, 11×11×11 k-mesh, 8,400-point k-mesh for the density of states): 33 s on 16 vCPUs (AMD EPYC)."]}}